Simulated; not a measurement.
{"formula": "MgIn2Se4", "space_group": "R-3m", "property": "spin–orbit splittings at the band edges", "method": {"name": "r²SCAN with spin–orbit coupling", "program": "dft", "known_error": "In our tests on 11 semiconductors with no atom heavier than tellurium, r²SCAN's split-off energies were typically 5% under the measured ones (in Carrier and Wei, arXiv:cond-mat/0403409), while its gaps are usually too narrow, and its spin splittings have had only one test against measurement (Sakano et al., arXiv:1205.3005)."}, "notes": ["The bands, and so the gap, were made self-consistent with spin–orbit coupling, with no atom moved.", "The crystal has an inversion, which with time reversal keeps every level twofold, so no band's spins are split."], "caution": "The crystal's structure or ground state is in some doubt; see the notes after the results.", "values": {"r²SCAN_gap_without_the_coupling_eV": 0.88, "r²SCAN_gap_with_the_coupling_eV": 0.76, "valence_top_at": "Γ", "conduction_bottom_at": "Γ", "valence_spin_splitting_meV": 0, "valence_spin_splitting_coefficient_α_eV_Å": 0, "conduction_spin_splitting_meV": 0, "conduction_spin_splitting_coefficient_α_eV_Å": 0}, "structure": {"cell": {"a": 4.067, "c": 39.796}, "sites": [["Mg", "3a", 0, 0, 0], ["In", "6c", 0, 0, 0.2366], ["Se", "6c", 0, 0, 0.1273], ["Se", "6c", 0, 0, 0.2994]], "relaxed_in": "r²SCAN+rVV10", "starting_structure": "a calculated one from the Materials Project"}, "ground_state": {"method": "r²SCAN+rVV10", "program": "dft", "energy_above_hull_meV_per_atom": 0, "magnetic_order": "none"}, "notes_on_the_results": {"notes": ["Without the coupling, neither edge is a threefold level that lies clear of the other bands, so no split-off energy is given.", "The remaining notes are on the crystal's structure and ground state.", "At its size, the gap in r²SCAN+rVV10 is typically 20 to 40% too narrow, by our tests, and can be under half the real one."]}, "run_times": {"this_property": ["r²SCAN single point, 2 runs (7 atoms): 6 s (64 k-points) and 9 s (256 k-points) on 4 vCPUs (AMD EPYC).", "r²SCAN single point with band energies, 2 runs (7 atoms, 128 k-points): 9 s (bands at 14 k-points) and 15 s (bands at 88 k-points) on 4 vCPUs (AMD EPYC).", "r²SCAN+SOC single point with band energies (7 atoms, 100 k-points, with a search for the band edges over many further k-points): 10 s on 16 vCPUs (AMD EPYC).", "Together these used 5.3 vCPU-minutes."]}}